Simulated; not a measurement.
{"guest": "S", "face": "θ-CuAl₂(001)", "about": "S in place of Al, from the face inwards. That bears on whether it gathers at the face of a growing film of CuAl2, or is buried in it. The face was cut from the crystal with a = 6.04, c = 4.87 Å, with Al outermost.", "method": "Plane-wave PAW DFT in VASP 6.6.1, with its usual datasets at 450 eV. rev-vdW-DF2 made the structures, from the proposals of the learned potential PET-MAD. RPBE, BEEF-vdW and r²SCAN+rVV10 are single points on those, with all lengths scaled to each one's own lattice. The face is an ideal one, in a small cell with no other defect, and energies are electronic unless they say otherwise. The slab is Al48Cu20, 11.9 Å thick with its lowest 24 atoms held, in a cell of 0.73 nm² by 25.7 Å. Its k-mesh is 3×3 for structures and 4×4 shifted for energies, which are extrapolated from a Gaussian smearing of 0.2 eV, and have a dipole correction. The slab's runs have no spin, and each state was tested for a magnet from one start in rev-vdW-DF2. Against rev-vdW-DF2's, lengths are +1.1% in RPBE, +0.4% in BEEF-vdW, -1.1% in r²SCAN+rVV10. The guest is counted from H2S less H2, in the gas, and the atom that it replaces from solid Al, which needn't be in equilibrium with this compound.", "search": "One Al atom was replaced in each of 3 of its planes. At each site, PET-MAD relaxed 32 starts up to 1.5 Å off the site, and DFT the lowest one or two that stayed within 2.4 Å of it and left the other atoms on theirs. Any structure in which whole planes of the film had slid was set aside, even if lower, since these values are for the unfaulted film. The guest may be lower between the atoms, on top of the face, or where a neighbour has filled the site, none of which is sought here, and nor is any barrier.", "known_errors": ["Our check against measurements, mostly quoted ones, had only lone atoms in pure metals, with no halogen and only two on a lattice site. It added the interstitials' zero-point energies. For the deepest H's energy against the enthalpy of solution in the bulk, in 14 cases (H), rev-vdW-DF2 was off by a mean 0.11 eV (24% of their mean size), and by 21% in the changes between them, which met our mark. The first figure is 42% in RPBE, 52% in BEEF-vdW and 23% in r²SCAN+rVV10. For the face's state against the deepest, beside the enthalpy of segregation, in 15 cases (C, S, Si and H), rev-vdW-DF2 was off by a mean 0.29 eV (23% of their mean size), and by 56% in the changes between them, which missed our mark. The first figure is 25% in RPBE, 25% in BEEF-vdW and 30% in r²SCAN+rVV10. Those on a lattice site were off by 0.70 eV (50%) and 0.75 eV (79%), against measurements that we had marked beforehand as weak.", "In random samples, the differences between a case's states and tops moved by a mean 0.01 eV (1% of their mean size) and at most 0.10 eV, in 174 cases, with two more k-points each way in rev-vdW-DF2. Lone atoms' formation energies then moved by a mean 0.01 eV (1% of their mean size) and at most 0.14 eV, in 171 cases. The Bader charges' grid wasn't tested.", "Our DFT code, a second code with its own datasets, differed on the energies between states and tops by a mean 0.02 eV (1% of their mean size) and at most 0.14 eV, in 122 cases, and in r²SCAN+rVV10 by a mean 0.02 eV (1% of their mean size) and at most 0.15 eV, in 122 cases. It didn't repeat the formation energies.", "On lattice sites, a larger slab moved those differences in rev-vdW-DF2 by a mean 0.11 eV (13% of their mean size) and at most 0.53 eV, in 18 cases, and the formation energies by a mean 0.09 eV (5% of their mean size) and at most 0.59 eV, in 20 cases.", "Between the atoms, a larger slab moved those differences in rev-vdW-DF2 by a mean 0.08 eV (4% of their mean size) and at most 0.37 eV, in 9 cases, and the formation energies by a mean 0.05 eV (4% of their mean size) and at most 0.20 eV, in 9 cases.", "With three times the starts, on the same potential, 1 of 119 states and 1 of 15 tops were new or over 0.05 eV lower."], "sites": [{"site_under_the_outermost_atoms_Å": 0.0, "the_guest_lies": "in the site", "formation_energy_eV": {"rev-vdW-DF2": -0.68, "RPBE": -0.19, "BEEF-vdW": -0.56, "r²SCAN+rVV10": -0.49, "range": "0.49 eV, 102% of their mean size", "signs": "agree"}, "energy_over_that_at_4.7_Å_eV": {"rev-vdW-DF2": -1.1, "RPBE": -1.2, "BEEF-vdW": -1.24, "r²SCAN+rVV10": -1.2, "range": "0.14 eV, 12% of their mean size", "signs": "agree"}, "in_rev-vdW-DF2": {"move_off_the_site_Å": 0.31, "height_over_the_clean_face's_outermost_atoms_Å": 0.22, "nearest_neighbours_Å": {"Al": [2.38, 2.83], "Cu": [2.45, 2.45]}, "bader_charge_e": -1.06, "largest_move_of_a_film_atom_Å": 0.55, "it_and_its_neighbours_Å": "S 0.00 0.00 0.22; Al 2.34 0.00 -0.23; Cu -0.68 2.09 -0.86; Cu -0.67 -2.09 -0.86; Al -1.43 0.00 -2.22"}}, {"site_under_the_outermost_atoms_Å": 2.3, "the_guest_lies": "beside or over the vacancy, rather than in it", "formation_energy_eV": {"rev-vdW-DF2": 0.44, "RPBE": 1.06, "BEEF-vdW": 0.69, "r²SCAN+rVV10": 0.81, "range": "0.62 eV, 83% of their mean size", "signs": "agree"}, "energy_over_that_at_4.7_Å_eV": {"rev-vdW-DF2": 0.03, "RPBE": 0.05, "BEEF-vdW": 0.01, "r²SCAN+rVV10": 0.1, "range": "0.09 eV, of values near zero", "signs": "too near zero to tell"}, "in_rev-vdW-DF2": {"move_off_the_site_Å": 0.91, "height_over_the_clean_face's_outermost_atoms_Å": -1.47, "nearest_neighbours_Å": {"Al": [2.42, 2.52, 2.53, 2.89], "Cu": [2.48, 2.51]}, "bader_charge_e": -1.36, "largest_move_of_a_film_atom_Å": 0.52, "it_and_its_neighbours_Å": "S 0.00 0.00 -1.47; Al 2.26 0.00 -2.33; Cu -1.17 2.10 -0.85; Cu -1.17 -2.13 -0.84; Al 1.03 -1.47 0.29; Al 1.04 1.49 0.29; Al -2.47 -0.01 0.03"}}, {"site_under_the_outermost_atoms_Å": 4.7, "the_guest_lies": "beside or over the vacancy, rather than in it", "formation_energy_eV": {"rev-vdW-DF2": 0.41, "RPBE": 1.01, "BEEF-vdW": 0.68, "r²SCAN+rVV10": 0.71, "range": "0.60 eV, 85% of their mean size", "signs": "agree"}, "in_rev-vdW-DF2": {"move_off_the_site_Å": 1.02, "height_over_the_clean_face's_outermost_atoms_Å": -5.56, "nearest_neighbours_Å": {"Al": [2.38, 2.38, 2.46, 2.73], "Cu": [2.56, 2.57]}, "bader_charge_e": -1.51, "largest_move_of_a_film_atom_Å": 0.22, "it_and_its_neighbours_Å": "S 0.00 0.00 -5.56; Al -0.84 -1.56 -7.15; Al -0.84 1.56 -7.15; Al -2.25 0.00 -4.56; Cu 1.32 -2.18 -5.84; Cu 1.32 2.19 -5.84; Al 2.22 0.00 -7.15"}}], "doubts": ["Some of these results are doubtful; see the notes after them."], "notes_on_the_results": {"doubts": ["The state at 0.0 Å isn't the lowest that was found. A structure with the guest over 2.4 Å from the site lies 0.71 eV lower, in rev-vdW-DF2 on the structures' mesh, and such structures weren't sought for themselves.", "The state at 2.3 Å isn't the lowest that was found. A structure with the guest over 2.4 Å from the site lies 1.25 eV lower, in rev-vdW-DF2 on the structures' mesh, and such structures weren't sought for themselves."]}, "run_times": ["rev-vdW-DF2 single points on a crystal at several volumes in VASP, 2 runs (1 to 6 atoms): 364 to 532 s each on 16 vCPUs (AMD EPYC).", "RPBE single points on a crystal at several volumes in VASP, 2 runs (1 to 6 atoms): 19 to 125 s each on 16 vCPUs (AMD EPYC).", "BEEF-vdW single points on a crystal at several volumes in VASP, 2 runs (1 to 6 atoms): 347 to 625 s each on 16 vCPUs (AMD EPYC).", "r²SCAN+rVV10 single points on a crystal at several volumes in VASP, 2 runs (1 to 6 atoms): 100 to 693 s each on 16 vCPUs (AMD EPYC).", "a search with the learned potential PET-MAD, 4 runs (68 atoms): 65 to 120 s each on 16 vCPUs (AMD EPYC).", "rev-vdW-DF2 relaxation of a slab in VASP, with the learned potential PET-MAD choosing the steps, 9 runs (68 atoms): 537 to 1,284 s each on 16 vCPUs (AMD EPYC, Intel Xeon).", "rev-vdW-DF2 single point on a slab in VASP, with Bader's charges by critic2, 5 runs (68 atoms): 387 to 668 s each on 16 vCPUs (AMD EPYC).", "RPBE, BEEF-vdW and r²SCAN+rVV10 single points on a slab in VASP, 4 runs (68 atoms): 1,527 to 2,430 s each on 16 vCPUs (AMD EPYC, Intel Xeon).", "rev-vdW-DF2 test for spin in VASP, 4 runs (68 atoms): 1,030 to 2,000 s each on 16 vCPUs (AMD EPYC).", "rev-vdW-DF2 relaxation of a molecule, and its single points in four functionals, in VASP, 2 runs (2 to 3 atoms): 132 to 206 s each on 16 vCPUs (AMD EPYC)."]}